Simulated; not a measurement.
{"formula": "K2Co3AcF12", "space_group": "R-3", "property": "Bader charges", "method": {"name": "r²SCAN+U (U = 2.3 eV on Co), with Bader's analysis of the density", "program": "our DFT code", "known_error": "In our tests on over 100 crystals, our DFT code's and VASP's mean charges of an element differed by 0.01 e in the median, and by about 0.3 e at most, in perchlorates, where our DFT code's match a calculation with all the electrons."}, "notes": ["A Bader charge is not an oxidation state: in a salt it's usually smaller, and in an alloy it also counts how the atoms share the space.", "Our own script averages the atoms' charges, and gives any maximum of the density on a bond between two like atoms of a non-metal or metalloid to those atoms.", "Electrons between the atoms, as in an electride, count as an atom's unless the density has a maximum there.", "The values leave out spin–orbit coupling.", "The remaining notes are on the crystal's structure and ground state.", "r²SCAN+U can choose the wrong magnetic order, or give one to a crystal that really has none.", "With a U, an order of the d orbitals can distort a crystal far more than it really does."], "caution": "The crystal's structure or ground state is in some doubt; see the notes after the results.", "values": {"mean_charges_e": {"K": 0.92, "Co": 1.71, "Ac": 2.5, "F": -0.79}, "mean_basin_volumes_Å3": {"K": 22.1, "Co": 8.4, "Ac": 19.5, "F": 15.0}}, "structure": {"cell": {"a": 7.524, "c": 16.551}, "sites": [["K", "6c", 0, 0, 0.3862], ["Co", "9d", 0.5, 0, 0.5], ["Ac", "3a", 0, 0, 0], ["F", "18f", 0.0387, 0.5157, 0.3833], ["F", "18f", 0.0857, 0.5444, 0.8063]], "relaxed_in": "r²SCAN+U (U = 2.3 eV on Co)", "starting_structure": "a calculated one from the Alexandria database"}, "ground_state": {"method": "r²SCAN+U", "program": "our DFT code", "energy_above_hull_meV_per_atom": 66, "magnetic_order": "ferromagnetic", "kind_of_order_is_decided_in_this_method": false}, "notes_on_the_results": {"notes": ["The remaining notes are on the crystal's structure and ground state.", "The crystal's structure is within 0.1 Å of space group R-3m.", "The crystal's relaxation began in space group R-3m with 18 atoms in the primitive cell, and didn't keep that symmetry.", "The magnetic order is undecided, since the lowest states are too close to rank with confidence.", "The ground state's Fermi level lies about 0.2 eV above a gap of about 0.7 eV, with 2 electrons between them for every 18 atoms, and about 0.2 eV below a gap of about 2.6 eV, with 1 hole between them for every 18 atoms.", "The crystal comes out as a metal with its U, which suits insulators: a U favours moments, and an order of charges or orbitals that would open a gap can be missed."]}, "run_times": {"this_property": ["Our DFT code, r²SCAN+U single point with Bader charges (18 atoms, 400 k-points, spin-polarised): 1.7 min on 16 vCPUs (Intel Xeon)."]}}